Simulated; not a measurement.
{"formula": "PdSe2S4Cl2", "space_group": "P-1", "property": "relaxed structure and formation energy", "method": {"name": "r²SCAN+rVV10", "program": "dft", "known_error": "On crystals of molecules or chains in our tests, it missed measured formation enthalpies by 0.07 eV per atom and volumes by 3% on average. Its competing phases and elements may have used any of our builds. Put on one zero, their energies agreed within 0.13 meV per atom in nine of ten, but about one magnetic run in fifty ended in another state."}, "notes": ["The hull is built from a list of measured and predicted phases of these elements, in the same method. Most of those were relaxed by a learned potential and then loosely by DFT, which in a few left the potential's cell as it was.", "In our tests the cohesive energies of 22 transition metals missed by 0.4 eV per atom on average, and a compound carries its elements' errors in proportion.", "A label such as S1 counts that element's sites, in the structure's order.", "Our list of phases has no other structure of this formula, so none was compared.", "In our tests on compounds of Rh, Ir, Pd, Pt or Au with oxygen or a halogen, the gap in r²SCAN+rVV10 was typically 30 to 50% narrower than HSE06's, which may itself be too wide."], "values": {"formation_energy_eV_per_atom": -0.241, "energy_above_hull_meV_per_atom": 34, "cohesive_energy_eV_per_atom": 2.99, "band_gap_eV": 1.46, "gap_is_direct": false, "least_direct_gap_eV": 1.48, "density_g_per_cm3": 3.54, "volume_Å3_per_atom": 24.16, "magnetic_order": "none", "dimensions_of_bonding": 1, "is_polar": false, "nearest_neighbours_Å": {"S–S": 2.03, "Se–S": 2.26, "Pd–Cl": 2.31}, "neighbours": {"Pd": "2 Cl at 2.31 Å and 2 Se at 2.41 Å [PdCl₂Se₂ square, angles 84 to 96°]", "Se": "2 S at 2.26 and 2.28 Å and 1 Pd at 2.41 Å", "S1": "1 S at 2.03 Å and 1 Se at 2.28 Å (S–S–Se 101°)", "S2": "1 S at 2.03 Å and 1 Se at 2.26 Å (S–S–Se 102°)", "Cl": "1 Pd at 2.31 Å"}, "lowest_mixture_of_other_formulas": [{"formula": "PdSe2Cl2", "space_group": "C2/m", "share_of_atoms": 0.556, "formation_energy_eV_per_atom": -0.494, "structure_is_from": "Alexandria"}, {"formula": "S", "share_of_atoms": 0.444}], "energy_above_that_mixture_meV_per_atom": 34}, "structure": {"cell": {"a": 4.241, "b": 7.354, "c": 7.754, "alpha": 65.55, "beta": 81.02, "gamma": 86.11}, "sites": [["Pd", "1a", 0, 0, 0], ["Se", "2i", 0.2001, 0.7398, 0.2716], ["S", "2i", 0.0275, 0.5223, 0.7461], ["S", "2i", 0.1296, 0.2435, 0.4759], ["Cl", "2i", 0.3689, 0.8722, 0.8258]], "relaxed_in": "r²SCAN+rVV10", "before_relaxation": {"source": "a calculated one from the Open Quantum Materials Database", "space_group": "P-1", "cell": {"a": 4.643, "b": 7.34, "c": 7.923, "alpha": 65.63, "beta": 83.27, "gamma": 83.31}, "sites": [["Pd", "1a", 0, 0, 0], ["Se", "2i", 0.1773, 0.7352, 0.2792], ["S", "2i", 0.0229, 0.5281, 0.7379], ["S", "2i", 0.1306, 0.2355, 0.4843], ["Cl", "2i", 0.364, 0.8578, 0.8537]]}}, "notes_on_the_results": {"notes": ["DFT reaches this structure both by itself and after a learned potential has taken the relaxation's first steps. No distortion of lower symmetry was looked for, except any that an order of spins or orbitals brings, so the crystal may be unstable against one.", "The strongest bonds, judged by their lengths, form chains, and the shortest contact between those is Se–Cl at 3.25 Å.", "The formation energy is relative to fcc Pd (ferromagnetic in r²SCAN+rVV10, unlike the real metal; the moments lower that metal by about 10 meV per Pd atom), trigonal Se, orthorhombic S₈ and Cl₂ molecules.", "No moments survive from a start with parallel spins.", "The band gap is indirect, from the zone-boundary point k = (0.5, 0.5, 0.5) to a point near k = (0.33, 0.37, 0.11). The least direct gap lies at the zone-boundary point k = (0.5, 0.5, 0.5). Here k is in the reciprocal axes of the conventional cell."]}, "run_times": {"relaxation_and_ground_state": ["The learned potential PET-MAD, first guess at the structure, which DFT may not use (9 atoms): 15 s on 4 vCPUs (AMD EPYC).", "r²SCAN+rVV10 single point, 2 runs (9 atoms, 45 k-points, spin-polarised): 18 s each on 4 vCPUs (Intel Xeon).", "r²SCAN+rVV10 relaxation, 5 runs (9 atoms): from 6 s (48 k-points, 2 steps) to 15 s (36 k-points, 6 steps) on 16 vCPUs, summing to 59 s.", "r²SCAN+rVV10 single point with band energies (9 atoms, 48 k-points, bands at 176 k-points): 7 s on 16 vCPUs (AMD EPYC).", "r²SCAN+rVV10 single point with band energies, 2 runs (9 atoms, 48 k-points): 16 s (bands at 15 k-points) and 19 s (bands at 22 k-points) on 4 vCPUs (Intel Xeon).", "Together these used 23 vCPU-minutes."]}}